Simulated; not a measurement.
{"formula": "Ba2Nb2O7", "space_group": "Cmc2_1", "property": "Seebeck coefficient against doping and temperature", "of": {"carriers": "electrons"}, "method": {"name": "Boltzmann equation at a constant relaxation time, on HSE06's bands with spin–orbit coupling, as our own script fitted them to its levels and r²SCAN's", "program": "The DFT code and BoltzTraP2 26.3.1", "known_error": "In our only tests with gaps over 1 eV in r²SCAN, on three oxides and TiCoSb, whose gaps reach 2.2 eV, it fell short of all 14 measured coefficients, typically by a third. Our checks add no k-points between the lines that a note describes, so a value can occasionally be off by several times what they show, above all where many bands cross near an edge, as in a supercell."}, "notes": ["Each mass is that of one parabolic band with as many electrons and the same conductivity or Seebeck coefficient.", "While one sign of carrier conducts, the coefficient depends on how the relaxation time changes with energy, and not on its length. The second set of values has scattering in proportion to the density of states, which in doped crystals missed measurements by more, nearly always falling short, and sometimes had the wrong sign.", "Doping only moves the Fermi level in the static crystal's bands, which is crude at 10²¹ per cm³. Phonon drag and polarons are left out, and whether the crystal can be so doped or so heated isn't calculated.", "The remaining notes are on the crystal's structure and ground state.", "In a wide-gap oxide of Ti, V, Nb, Ta, Mo or W, the gap in r²SCAN is typically 0 to 15% below the measured edge of absorption, by our tests."], "caution": "Some of these results are doubtful; see the notes after them.", "values": {"net_doping_per_cm3": [1e+18, 1e+19, 1e+20, 1e+21], "seebeck_coefficient_microvolt_per_K": {"300 K": [-558, -360, -174, -68], "600 K": [-659, -461, -269, -115], "900 K": [-719, -520, -325, -148]}, "seebeck_coefficient_with_scattering_by_density_of_states_microvolt_per_K": {"300 K": [-505, -309, -130, -14], "600 K": [-600, -403, -211, -83], "900 K": [-670, -472, -279, -131]}, "seebeck_coefficient_by_axis_microvolt_per_K": {"a": {"300 K": [-570, -372, -185, -74], "600 K": [-672, -474, -281, -123], "900 K": [-729, -531, -335, -154]}, "b": {"300 K": [-476, -277, -77, null], "600 K": [-553, -355, -160, null], "900 K": [-610, -412, -217, null]}, "c": {"300 K": [-540, -342, -152, -8], "600 K": [-609, -410, -214, -30], "900 K": [-647, -449, -251, -58]}}, "conductivity_over_relaxation_time_1e18_per_ohm_m_s": {"300 K": [0.018, 0.17, 1.6, 12], "600 K": [0.014, 0.14, 1.4, 11], "900 K": [0.012, 0.12, 1.2, 11]}, "conductivity_over_relaxation_time_by_axis_1e18_per_ohm_m_s": {"a": {"300 K": [0.04, 0.4, 3.9, 31], "600 K": [0.035, 0.35, 3.5, 31], "900 K": [0.033, 0.33, 3.2, 30]}, "b": {"300 K": [0.0039, 0.037, 0.23, null], "600 K": [0.0015, 0.014, 0.11, null], "900 K": [0.00076, 0.0075, 0.066, null]}, "c": {"300 K": [0.0091, 0.09, 0.8, 3.0], "600 K": [0.0057, 0.056, 0.52, 2.4], "900 K": [0.0037, 0.037, 0.34, 1.9]}}, "fermi_level_above_the_conduction_band_bottom_eV": {"300 K": [-0.1, -0.04, 0.03, 0.17], "600 K": [-0.27, -0.15, -0.02, 0.15], "900 K": [-0.46, -0.28, -0.1, 0.13]}, "conductivity_mass_in_electron_masses": {"300 K": [1.6, 1.6, 1.7, 2.4], "600 K": [2.0, 2.0, 2.1, 2.5], "900 K": [2.3, 2.3, 2.3, 2.6]}, "seebeck_mass_in_electron_masses": {"300 K": [1.6, 1.6, 1.6, 2.3], "600 K": [1.8, 1.8, 1.8, 2.1], "900 K": [1.9, 1.9, 1.9, 2.0]}, "highest_power_factor_over_relaxation_time_1e10_W_per_m_K2_s": {"300 K": 5.4, "600 K": 15, "900 K": 23}, "doping_at_that_power_factor_per_cm3": {"300 K": 1e+21, "600 K": 8e+20, "900 K": 9e+20}, "seebeck_coefficient_at_that_power_factor_microvolt_per_K": {"300 K": -68, "600 K": -126, "900 K": -156}, "with_a_coefficient_of_at_least_100_microvolt_per_K": {"highest_power_factor_over_relaxation_time_1e10_W_per_m_K2_s": {"300 K": 5.0}, "doping_at_that_power_factor_per_cm3": {"300 K": 1e+20}, "seebeck_coefficient_at_that_power_factor_microvolt_per_K": {"300 K": -152}}, "gap_of_these_bands_eV": 4.25}, "structure": {"cell": {"a": 4.018, "b": 27.277, "c": 6.019}, "sites": [["Ba", "4a", 0, 0.0514, 0], ["Ba", "4a", 0, 0.2008, 0.4276], ["Nb", "4a", 0, 0.3364, 0.451], ["Nb", "4a", 0, 0.4389, 0.9934], ["O", "4a", 0, 0.0531, 0.5242], ["O", "4a", 0, 0.1527, 0.9833], ["O", "4a", 0, 0.2873, 0.6632], ["O", "4a", 0, 0.2968, 0.2116], ["O", "4a", 0, 0.3906, 0.7828], ["O", "4a", 0, 0.403, 0.2788], ["O", "4a", 0, 0.4941, 0.7899]], "relaxed_in": "r²SCAN", "starting_structure": "a guess, made by putting other elements into another crystal's structure, and relaxing or resizing it with learned potentials"}, "ground_state": {"method": "r²SCAN", "program": "dft", "energy_above_hull_meV_per_atom": 10, "magnetic_order": "none"}, "notes_on_the_results": {"notes": ["The bands are r²SCAN's, corrected by a fit to HSE06's own levels at 36 k-points. Near the edges the fit misses a point that is left out of it by about 4 meV, on average.", "The bands have a gap of 4.25 eV, against a gap of 3.27 eV in r²SCAN with spin–orbit coupling.", "The sums count the calculated bands' states within 1.2 eV of the band edges, with BoltzTraP2's limit on the Fermi function's argument (fd._FD_XMAX) set to 60. For the second set, our script finds the mean squared velocity at each energy in bins of 0.005 meV, on up to eight randomly shifted k-meshes.", "BoltzTraP2 interpolated the bands from 494 k-points that symmetry leaves distinct, and misses further points near the edges by about 1 meV. The crystal's lattice planes lie up to 13.6 Å apart, so each k-point near a band edge was put on a line of 16 across the zone, at right angles to those planes. As a check, the sums were repeated with lines of half as many, and with a Fourier series that is smoother from one line to the next, each time with other random shifts. That changes the given tables of Seebeck coefficients and conductivities by 1% or less, with a coefficient's size taken as at least 86 μV/K and at most 500. The values along an axis are null wherever it conducts under 2% as well as the best, since the fit's errors of a few meV can exceed the bands' own dispersion along it.", "The values without an axis are for grains of all orientations side by side. It can conduct under 5% as well along b as it does at best, so the coefficient there is of little use.", "The highest power factor is sought among the dopings of 10¹⁷ to 10²¹ per cm³ that give the coefficient the carriers' own sign, and leave the Fermi level within 0.5 eV of the gap. At 300 K it is still rising at one of those limits. At 300 K its coefficient is under 100 μV/K in size, so the carriers' own conduction of heat would leave a poor thermoelectric."]}, "run_times": {"this_property": ["r²SCAN+SOC single point with band energies, 10 runs (22 atoms, 40 k-points): from 38 s (bands at 9 k-points) to 6.9 min (bands at 76 k-points) on 16 vCPUs, summing to 21 min.", "Gaussian-process model of a hybrid's correction to the bands, 3 runs: 2 to 3 s each on 4 vCPUs (Intel Xeon), summing to 7 s.", "HSE06+SOC single point with band energies, 3 runs (22 atoms, 15 k-points, light settings): from 4.1 min (bands at 9 k-points) to 4.7 min (bands at 12 k-points) on 32 vCPUs (AMD EPYC), summing to 13 min.", "BoltzTraP2, band interpolation and Boltzmann transport, 3 runs (22 atoms, 40 bands): from 23 s (276 irreducible k-points) to 52 s (494 irreducible k-points) on 4 vCPUs (AMD EPYC), summing to 1.8 min.", "Together these used 13 vCPU-hours."]}}